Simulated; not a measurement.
{"formula": "HfNi5P2", "space_group": "Immm", "property": "optical response and colour of a metal", "method": {"name": "r²SCAN", "program": "dft", "known_error": "In our tests on 21 metals, its reflectance near 633 nm missed the measured one by 4 percentage points in the median, but by 19 to 28 in copper, TiN and AuAl₂, and in an earlier test by 38 in VN."}, "notes": ["The spectrum is that of independent particles, without local fields or spin–orbit coupling. The free electrons' damping isn't calculated, but taken as 0.1 eV. The transitions between bands are smeared by 0.1 eV, and their lifetimes, which would smooth peaks and dips, are left out.", "A reflectance is a flat surface's at normal incidence, and the colour is that of its mirror reflection in daylight. They and ε are means over polarisations. The film is free-standing and has that mean ε, and the sunlight is AM1.5G. The sphere is far smaller than the wavelength, and a value for a range is a mean over photon energy. The dip is the lowest clear local minimum from 390 to 750 nm, and its place is only rough.", "The lowest plasmon is taken as the first energy at which ε₁ rises through zero with an ε₂ under 2, or under 5 if that zero is sharp. The strongest peak of energy loss can lie far higher. Over 8 eV ε₁ often grazes zero, so the plasmon can be many eV wide, and another zero could have counted. Its energy hasn't been tested against measurement."], "values": {"unscreened_plasma_energy_of_free_electrons_eV": 3.34, "least_unscreened_plasma_energy_over_polarisations_eV": 3.11, "polarisation_of_plasmon_and_onset": "along b", "lowest_plasmon_eV": 19.56, "interband_onset_eV": null, "reflectance_percent": {"450 nm": 39, "550 nm": 50, "633 nm": 54, "650 nm": 55}, "permittivity_at_633_nm": {"ε1": -1.5, "ε2": 17}, "dip_in_reflectance": {"wavelength_nm": 430, "reflectance_percent": 38}, "interband_ε2": {"0.5 eV": 76, "0.75 eV": 41, "1 eV": 29, "1.25 eV": 24, "1.5 eV": 21, "2 eV": 17, "3 eV": 11, "5 eV": 7.3}, "plasmonic_quality_−ε1/ε2_at_633_nm": 0.09, "colour_CIELAB": {"L*": 76, "a*": 0, "b*": 11, "C*": 11}, "sunlight_absorbed_by_an_opaque_piece_percent": 45, "daylight_through_a_10_nm_film_percent": 31, "width_of_hyperbolic_range_eV": 0.0, "absorption_of_a_small_sphere_in_water_um2_per_um3": {"400 to 700 nm": 18, "700 to 1350 nm": 6.1}, "mean_interband_ε2_from_800_to_2500_nm": 35}, "structure": {"cell": {"a": 3.55, "b": 6.376, "c": 8.506}, "sites": [["Hf", "2a", 0, 0, 0], ["Ni", "2d", 0.5, 0, 0.5], ["Ni", "8l", 0, 0.194, 0.3513], ["P", "4j", 0.5, 0, 0.2476]], "relaxed_in": "r²SCAN", "starting_structure": "a calculated one from the Alexandria database"}, "ground_state": {"method": "r²SCAN", "program": "dft", "energy_above_hull_meV_per_atom": 52, "magnetic_order": "none"}, "notes_on_the_results": {"notes": ["The free electrons' plasma energy is 3.34 eV (3.1 along a, 3.5 along b and 3.4 along c). The plasmon is given for light polarised along b, where the crystal conducts best. That polarisation's ε₁ first rises through zero at 2.84 eV, but with an ε₂ of 10 that is too damped to count as a plasmon. The lowest zero that is sharp, or has little loss, is the plasmon at 19.56 eV.", "Up to 8 eV, the mean ε₂ of the transitions between bands has a local peak of 13 at 3.5 eV. For light polarised along b, the ε₂ of the transitions between bands is already over 1 at 0.3 eV, the lowest energy that is looked at, so no onset is given. A clear window, in which it stays under 1 just above the plasmon, is looked for only where the plasmon lies under 5 eV.", "At 633 nm, by axis, ε is 5.2 + 17i along a, −7.5 + 18i along b and −2.3 + 17i along c. Depending on the polarisation, it reflects 47% along a, 61% along b and 54% along c, a contrast of 14 points.", "The absorption of a small sphere of it in water has no strong, clear peak between 0.5 and 5 eV, but rises to 51 μm² per μm³ by 5 eV. The sphere's plasmon needs ε₁ near −3.5 and a small ε₂.", "From 1.33 eV to 2.84 eV, ε₁ is negative for one polarisation and positive for another, and that is the widest of several such stretches. But to count as hyperbolic it has to be larger in size than ε₂ in both, and no such range is 0.05 eV wide. Within that stretch it comes nearest at 1.79 eV, where ε is 6.3 + 17i along a, −8.5 + 23i along b and −1.4 + 19i along c."]}, "run_times": {"this_property": ["r²SCAN single point with independent-particle optics (8 atoms, 640 k-points, 160-point k-mesh for the optics, 127 bands, k·p interpolation between the k-points): 47 s on 4 vCPUs (AMD EPYC)."]}}